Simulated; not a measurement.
{"formula": "YTaO4", "space_group": "P2/c", "property": "phonon spectrum", "method": {"name": "harmonic phonons by finite displacements in r²SCAN", "program": "The DFT code for the forces and phonopy 4.13 for the interpolation, with our own scripts for the force constants and sums", "known_error": "In our tests of r²SCAN on insulators without moments, the highest optical frequency at Γ, without any longitudinal shift, was typically 1.3% from the measured one (91 crystals) and the entropy at 298 K 1.2% (62), with nine in ten within about 6 and 4%, but one soft polar mode was 30% too low."}, "notes": ["The force constants are from frozen waves at 8 distinct wavevectors, on a superlattice that is at least 10 Å across.", "The LO–TO splitting is from Born charges and ε∞ found by perturbation theory with r²SCAN.", "The optical frequencies at Γ are without the shift of the longitudinal modes.", "The sums over the modes are given whether or not the crystal survives to each temperature, and leave out anharmonicity and thermal expansion.", "An instability between the calculated wavevectors could be missed, as could a weak one to a uniform strain.", "The Debye temperature is that of a Debye spectrum with the same mean frequency, and can lie far from the usual one, which rests on the sound waves.", "The dispersion's lines are in the reciprocal axes of the conventional cell, and run from Γ up to the wave that doubles the primitive cell. A point with * is interpolated, which is least sure for the lowest branches, and can make a real mode imaginary. At ζ = 0 the longitudinal modes have their shift for that direction.", "Wavevectors q are in the reciprocal axes of the conventional cell.", "The values leave out spin–orbit coupling.", "The remaining notes are on the crystal's structure and ground state.", "In a wide-gap oxide of Ti, V, Nb, Ta, Mo or W, the gap in r²SCAN is typically 0 to 15% below the measured edge of absorption, by our tests."], "values": {"has_imaginary_modes": false, "highest_frequency_cm-1": 832, "optical_frequencies_at_gamma_cm-1": [120, 120, 158, 159, 164, 167, 181, 184, 205, 210, 228, 267, 281, 285, 298, 304, 319, 349, 383, 415, 416, 422, 505, 507, 531, 541, 610, 656, 656, 665, 693, 797, 815], "highest_longitudinal_frequency_at_gamma_cm-1": 832, "frequencies_at_zone_boundary_cm-1": {"q = (0, 1/2, 0)": [72, 74, 98, 108, 118, 160, 173, 174, 176, 183, 205, 210, 234, 248, 265, 279, 300, 309, 331, 336, 349, 349, 438, 440, 462, 495, 498, 525, 530, 651, 662, 688, 690, 694, 825, 827], "q = (0, 0, 1/2)": [75, 75, 109, 109, 146, 146, 181, 181, 189, 189, 216, 216, 231, 231, 262, 262, 287, 287, 346, 346, 351, 351, 391, 391, 485, 485, 518, 518, 610, 610, 661, 661, 729, 729, 805, 805], "q = (1/2, 1/2, 0)": [88, 93, 112, 122, 129, 165, 178, 182, 187, 198, 201, 218, 228, 242, 269, 271, 298, 313, 324, 356, 377, 399, 421, 433, 454, 458, 508, 520, 621, 626, 630, 633, 651, 781, 792, 826], "q = (1/2, 0, 0)": [90, 90, 93, 98, 136, 156, 163, 179, 192, 197, 202, 208, 234, 247, 249, 253, 270, 279, 340, 357, 366, 385, 418, 429, 476, 482, 500, 526, 596, 625, 628, 638, 658, 801, 817, 826], "q = (1/2, 1/2, 1/2)": [97, 97, 117, 117, 129, 129, 140, 140, 217, 217, 226, 226, 254, 254, 274, 274, 297, 297, 354, 354, 384, 384, 437, 437, 454, 454, 508, 508, 599, 599, 642, 642, 712, 712, 809, 809], "q = (1/2, 0, 1/2)": [98, 98, 106, 106, 146, 146, 164, 164, 202, 202, 217, 217, 241, 241, 268, 268, 302, 302, 341, 341, 372, 372, 404, 404, 474, 474, 519, 519, 595, 595, 634, 634, 732, 732, 811, 811], "q = (0, 1/2, 1/2)": [105, 105, 127, 127, 148, 148, 170, 170, 181, 181, 219, 219, 252, 252, 279, 279, 310, 310, 326, 326, 371, 371, 434, 434, 456, 456, 502, 502, 575, 575, 656, 656, 723, 723, 821, 821]}, "dispersion_cm-1": {"(ζ, 0, 0)": {"ζ = 0": [0, 0, 0, 120, 120, 158, 164, 164, 167, 184, 184, 210, 228, 244, 267, 281, 291, 298, 319, 349, 378, 383, 416, 421, 422, 505, 507, 541, 562, 611, 657, 665, 693, 797, 815, 816], "ζ = 1/4*": [48, 50, 101, 117, 125, 142, 162, 171, 178, 186, 195, 212, 224, 243, 270, 275, 281, 285, 323, 357, 372, 383, 415, 426, 442, 502, 504, 532, 576, 616, 642, 654, 675, 807, 808, 823], "ζ = 1/2": [90, 90, 93, 98, 136, 156, 163, 179, 192, 197, 202, 208, 234, 247, 249, 253, 270, 279, 340, 357, 366, 385, 418, 429, 476, 482, 500, 526, 596, 625, 628, 638, 658, 801, 817, 826]}, "(0, ζ, 0)": {"ζ = 0": [0, 0, 0, 120, 120, 158, 159, 167, 170, 181, 184, 205, 210, 228, 281, 285, 294, 298, 304, 324, 349, 415, 416, 422, 477, 505, 507, 531, 547, 656, 657, 665, 693, 715, 815, 832], "ζ = 1/4*": [43, 47, 74, 112, 137, 141, 166, 167, 169, 194, 203, 212, 217, 233, 275, 284, 295, 298, 315, 327, 346, 388, 421, 436, 470, 502, 512, 528, 531, 653, 660, 674, 692, 707, 819, 831], "ζ = 1/2": [72, 74, 98, 108, 118, 160, 173, 174, 176, 183, 205, 210, 234, 248, 265, 279, 300, 309, 331, 336, 349, 349, 438, 440, 462, 495, 498, 525, 530, 651, 662, 688, 690, 694, 825, 827]}, "(0, 0, ζ)": {"ζ = 0": [0, 0, 0, 120, 120, 158, 164, 167, 170, 182, 184, 206, 210, 228, 267, 281, 285, 298, 319, 348, 349, 383, 416, 422, 470, 505, 507, 541, 609, 611, 657, 665, 693, 753, 797, 815], "ζ = 1/4*": [46, 52, 96, 122, 128, 138, 165, 166, 190, 190, 196, 208, 222, 237, 256, 279, 292, 306, 307, 349, 353, 369, 400, 412, 474, 503, 511, 526, 608, 611, 658, 664, 705, 747, 799, 812], "ζ = 1/2": [75, 75, 109, 109, 146, 146, 181, 181, 189, 189, 216, 216, 231, 231, 262, 262, 287, 287, 346, 346, 351, 351, 391, 391, 485, 485, 518, 518, 610, 610, 661, 661, 729, 729, 805, 805]}}, "density_of_states": {"bin_width_cm-1": 50, "percent_of_modes": [0, 5, 11, 10, 11, 10, 7, 7, 6, 5, 6, 2, 5, 5, 2, 1, 5]}, "mean_frequency_cm-1": 367, "mean_frequency_by_element_cm-1": {"Y": 188, "Ta": 186, "O": 457}, "debye_temperature_of_the_mean_frequency_K": 705, "widest_gap_cm-1": 0, "zero_point_energy_meV_per_atom": 68.3, "vibrational_free_energy_meV_per_atom": {"50 K": 68, "100 K": 67, "200 K": 58, "298 K": 42, "600 K": -43, "1000 K": -211}, "vibrational_entropy_J_per_K_mol_atoms": {"50 K": 1.1, "100 K": 4.5, "200 K": 12.3, "298 K": 19.1, "600 K": 33.9, "1000 K": 46.0}, "isochoric_heat_capacity_J_per_K_mol_atoms": {"50 K": 2.6, "100 K": 7.8, "200 K": 15.0, "298 K": 18.8, "600 K": 23.0, "1000 K": 24.2}, "isochoric_specific_heat_at_298_K_J_per_g_K": 0.339, "mean_on_site_force_constant_N_per_m": {"Y": 218, "Ta": 591, "O": 232}, "rms_displacement_along_one_axis_at_298_K_Å": {"Y": 0.063, "Ta": 0.056, "O": 0.076}, "rms_displacement_along_one_axis_at_0_K_Å": {"Y": 0.034, "Ta": 0.027, "O": 0.054}, "rms_displacement_by_axis_at_298_K_Å": {"Y": {"a": 0.062, "b": 0.065, "c": 0.062}, "Ta": {"a": 0.056, "b": 0.059, "c": 0.052}, "O": {"a": 0.075, "b": 0.077, "c": 0.078}}}, "measured": ["The measured standard entropy is 19.27 J/(K·mol of atoms), at 298 K, from the low-temperature heat capacity (quoted by Lepple et al., Journal of the European Ceramic Society, 2020).", "A measured entropy includes any share of the spins and of the conduction electrons, and what expansion adds, which a value at a fixed volume leaves out.", "Measured: highest zone-centre phonon 818 cm⁻¹ (M' (modified monoclinic), powder, Raman-active modes only, Raman spectroscopy).", "Measured: standard entropy 115.6 J/(mol K) (M' monoclinic, powder, 298 K, cryogenic heat capacity measurements)."], "structure": {"cell": {"a": 5.115, "b": 5.459, "c": 5.305, "beta": 96.47}, "sites": [["Y", "2e", 0, 0.2339, 0.25], ["Ta", "2f", 0.5, 0.6947, 0.25], ["O", "4g", 0.2513, 0.0841, 0.5994], ["O", "4g", 0.2683, 0.4367, 0.9925]], "relaxed_in": "r²SCAN", "starting_structure": "a measured one from the Crystallography Open Database"}, "ground_state": {"method": "r²SCAN", "program": "dft", "energy_above_hull_meV_per_atom": 0, "magnetic_order": "none"}, "notes_on_the_results": {"notes": ["The zone's boundary is listed only where a wave doubles the cell. The softest mode there has 60% of its kinetic energy on Ta and 31% on Y.", "The spectrum has no gap wider than 6 cm⁻¹."]}, "run_times": {"this_property": ["r²SCAN single point, 21 runs (12 atoms, 96 k-points): 20 to 47 s each on 4 vCPUs, summing to 13 min.", "r²SCAN single point, 64 runs (24 atoms, 48 k-points): 9 to 19 s each on 16 vCPUs, summing to 13 min.", "r²SCAN DFPT permittivity and Born charges with their ground state (12 atoms, 72 k-points, 288-point k-mesh for the field's response in a reduced basis): 1.9 min on 16 vCPUs (AMD EPYC).", "phonopy, phonon spectrum and thermal properties from given force constants (12 atoms): 8 s on 4 vCPUs (Intel Xeon).", "phonopy, phonon density of states from given force constants (12 atoms): 4 s on 4 vCPUs (Intel Xeon).", "phonopy, phonon dispersion from given force constants (12 atoms): 1 s on 4 vCPUs (Intel Xeon).", "Together these used 4.9 vCPU-hours."]}}